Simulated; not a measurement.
{"material": "amorphous Zn₈₀Al₁₅In₅ oxide", "nominal_atomic_percent": {"Al": 7.14, "In": 2.38, "O": 52.38, "Zn": 38.1}, "how_its_cells_were_made": "The learned potential PET-MAD-S 1.6 cooled 6 melts of about 102 atoms (starting temperature 2300 to 2700 K) at 50 to 60 K/ps, with its pressure corrected to DFT's, to 45% of their starting temperature, and then to 300 K in a few ps. VASP, in r²SCAN+rVV10 without spin, then relaxed each glass's atoms and volume at 0 K. Springs kept the hot anions from pairing. So fast a quench leaves more disorder than a real glass has, and the composition may really crystallise or unmix.", "cell": "Number 3 of 6. One cell's values scatter about the glass's.", "atoms_in_the_cell": {"Al": 7, "In": 3, "O": 54, "Zn": 39}, "structure": {"method": "A learned potential's quench, last relaxed in r²SCAN+rVV10 by our DFT code.", "cubic_cell_side_angstrom": 10.782, "positions_angstrom": {"Al": [[6.56, 5.77, 1.15], [1.5, 4.36, 10.41], [6.4, 0.73, 9.63], [6.71, 3.77, 3.55], [6.31, 0.35, 4.97], [0.89, 8.18, 8.98], [1.36, 0.97, 5.11]], "In": [[8.49, 7.2, 9.63], [10.27, 4.61, 7.57], [4.89, 7.99, 6.12]], "O": [[1.59, 6.63, 8.55], [7.49, 7.74, 7.93], [4.83, 9.89, 1.31], [1.9, 10.17, 4.59], [1.43, 5.87, 0.55], [6.68, 8.37, 2.98], [8.58, 9.81, 1.57], [1.45, 7.24, 5.31], [7.41, 10.1, 9.84], [1.2, 0.49, 1.51], [6.13, 1.77, 5.93], [6.55, 4.56, 7.26], [4.12, 7.87, 4.14], [5.09, 3.99, 4.32], [3.78, 2.92, 6.77], [5.28, 0.14, 8.41], [6.29, 9.63, 5.94], [0.38, 8.81, 7.39], [5.59, 1.58, 0.12], [2.77, 1.38, 9.36], [4.87, 0.44, 3.93], [4.0, 6.22, 6.93], [10.39, 0.68, 9.5], [10.58, 4.13, 3.77], [6.67, 2.35, 2.54], [1.33, 4.24, 6.62], [10.51, 1.08, 4.49], [7.81, 0.32, 4.14], [0.51, 3.55, 9.17], [7.25, 2.12, 8.87], [9.99, 6.67, 2.47], [8.79, 1.74, 0.75], [2.35, 5.19, 3.32], [2.03, 9.36, 9.77], [4.23, 7.47, 10.3], [9.34, 8.68, 4.61], [4.88, 5.84, 1.81], [8.03, 3.75, 4.65], [1.41, 0.98, 6.86], [3.46, 8.9, 7.34], [8.88, 10.68, 7.12], [8.86, 5.28, 8.93], [2.25, 2.25, 4.27], [6.65, 4.47, 0.02], [1.98, 8.27, 1.97], [9.42, 5.94, 6.01], [7.29, 7.24, 0.5], [9.37, 2.86, 6.84], [7.23, 5.29, 2.74], [10.32, 8.12, 10.15], [6.46, 6.82, 5.32], [3.22, 4.27, 10.1], [0.87, 3.34, 1.0], [3.7, 2.59, 1.81]], "Zn": [[1.52, 9.94, 2.77], [7.33, 9.63, 7.76], [7.18, 4.18, 9.02], [3.4, 10.4, 8.59], [8.95, 1.54, 8.18], [1.45, 0.39, 10.41], [5.05, 1.15, 2.02], [4.82, 4.57, 6.37], [10.38, 7.61, 5.82], [0.61, 4.99, 2.22], [2.38, 7.12, 3.57], [9.67, 2.73, 4.77], [2.05, 6.04, 6.71], [2.03, 2.63, 7.82], [3.94, 4.3, 2.68], [10.34, 2.44, 10.67], [7.14, 2.77, 0.68], [7.61, 6.16, 6.77], [6.68, 9.08, 0.97], [4.17, 2.23, 4.82], [9.32, 10.55, 5.21], [1.85, 2.15, 2.25], [3.89, 2.53, 10.57], [9.17, 10.51, 10.68], [1.52, 4.09, 4.72], [5.7, 6.68, 3.49], [0.39, 7.46, 1.05], [8.3, 0.86, 2.42], [9.12, 5.45, 3.97], [7.46, 3.08, 6.39], [3.54, 5.91, 0.36], [7.46, 8.45, 4.81], [4.82, 9.35, 3.17], [0.03, 10.69, 7.67], [8.88, 8.24, 2.61], [1.98, 8.98, 6.07], [3.56, 7.15, 8.61], [3.35, 8.83, 0.53], [5.0, 1.73, 7.5]]}}, "density": {"method": "The volume that VASP's r²SCAN+rVV10 gave after the learned potential's quench.", "known_error": "It was 4% from the measured density (root mean square) in 45 oxide glasses and dense films.", "g_per_cm3": 5.23}, "thermal_conductivity": {"method": "Calculated by the harmonic theory of Allen and Feldman, in r²SCAN+rVV10 without spin, by our plane-wave PAW DFT code. That relaxed the cell's atoms again at its volume, to 0.003 eV/Å, and found its force constants by perturbation theory, at 500 eV and Γ. They were interpolated to 4×4×4 wavevectors, with the long-ranged forces of the Born charges. A mode's diffusivity sums its couplings to the others by the heat flux, and we gave that sum's delta function a Gaussian's standard deviation of 0.96 meV, which is four spacings of the lower half of the modes. The modes have Bose–Einstein statistics, and the structure is frozen at every temperature. Anharmonicity, the long free paths of sound waves, any electrons' heat and a film's interfaces are left out.", "known_error": "It usually reads low, and it failed its check on films. For about 55 bulk oxide glasses at room temperature, it gave a median 0.8 of the measured value, and 0.65 to 1.1 for eight in ten. About a quarter of those were measured as diffusivities, which we multiplied by our own heat capacities. For 19 oxide and nitride films the median was 0.8 too, but that range was 0.5 to 1.6, and it predicted the changes between one laboratory's films no better than assuming none. In–Zn and In–Ga–Zn oxides read 0.45 to 0.75, and no oxide of Hf or Zr could be checked. Other temperatures are nearly unchecked, and the cold values can be much lower still, as Si₃N₄'s was at 100 K.", "at_300_k_w_per_m_k": 0.731, "along_x_y_and_z_at_300_k_w_per_m_k": [0.685, 0.74, 0.768], "by_temperature_w_per_m_k": {"100 K": 0.438, "150 K": 0.56, "200 K": 0.64, "250 K": 0.694, "300 K": 0.731, "400 K": 0.776, "500 K": 0.8, "600 K": 0.814}}, "dielectric_response": {"method": "Perturbation theory in r²SCAN+rVV10 by our DFT code, on a shifted 2×2×2 mesh, with the ions' part from the harmonic modes at Γ. One soft mode can dominate that part in a cell.", "known_error": "These weren't themselves checked against measurements. In 356 oxide cells both constants were a median 2% above those of a method in VASP, whose static constant erred by about 25% against measured oxides. That one was 1.6 to 1.8 times too high for five of nine films with much La or Zr, and only 0.4 to 0.6 of the four highest measured constants, those of Nb₂O₅, SrTa₂O₆, LaLuO₃ and a bismuth borate.", "electronic_dielectric_constant": 3.94, "static_dielectric_constant": 12.1, "mean_born_charges_e": {"Al": 2.6, "In": 3.05, "O": -2.01, "Zn": 2.08}}, "run_times": ["r²SCAN+rVV10 relaxation, perturbation theory with a field and Allen–Feldman sums in our DFT code (103 atoms): 810 s on 16 vCPUs (AMD EPYC)."]}